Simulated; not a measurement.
{"formula": "Sc4SnGeN", "space_group": "Cmcm", "property": "relaxed structure and formation energy", "method": {"name": "r²SCAN", "program": "dft", "known_error": "On alloys and other crystals with few anions or none in our tests, it missed measured formation enthalpies by 0.05 eV per atom and volumes by 1.5% on average. Its competing phases and elements may have used any of our builds. Put on one zero, their energies agreed within 0.13 meV per atom in nine of ten, but about one magnetic run in fifty ended in another state."}, "notes": ["A learned potential took the relaxation's first steps, and DFT finished it. No distortion of lower symmetry was looked for, except any that an order of spins or orbitals brings, so the crystal may be unstable against one.", "The values with spin–orbit coupling rest on a further run, with no atom moved and the spins started along c. All the others leave it out.", "The hull is built from a list of measured and predicted phases of these elements, in the same method. Most of those were relaxed by a learned potential and then loosely by DFT, which in a few left the potential's cell as it was.", "In our tests the cohesive energies of 22 transition metals missed by 0.4 eV per atom on average, and a compound carries its elements' errors in proportion.", "The states at the Fermi level are averaged over about 0.1 eV.", "A label such as Sc1 counts that element's sites, in the structure's order.", "Our list of phases has no other structure of this formula, so none was compared."], "caution": "Some of these results are doubtful; see the notes after them.", "values": {"formation_energy_eV_per_atom": -1.168, "energy_above_hull_meV_per_atom": 51, "cohesive_energy_eV_per_atom": 5.17, "band_gap_eV": 0.0, "states_at_fermi_level_per_eV_per_atom": 0.71, "unenhanced_sommerfeld_coefficient_mJ_per_K2_per_mol_of_atoms": 1.66, "density_g_per_cm3": 4.72, "volume_Å3_per_atom": 19.37, "magnetic_order": "ferromagnetic", "kind_of_order_is_decided_in_this_method": false, "net_moment_μB_per_formula_unit": 0.7, "formation_energy_with_spin_orbit_eV_per_atom": -1.169, "band_gap_with_spin_orbit_eV": 0.0, "states_at_fermi_level_with_spin_orbit_per_eV_per_atom": 0.71, "dimensions_of_bonding": 3, "is_polar": false, "nearest_neighbours_Å": {"Sc–N": 2.15, "Sc–Ge": 2.9, "Sc–Sn": 2.9}, "neighbours": {"Sc1": "1 N at 2.35 Å, 3 Ge (1 at 2.90 and 2 at 3.07 Å), 2 Sn at 3.05 Å and 4 Sc at 3.21 Å", "Sc2": "1 N at 2.31 Å, 3 Sn (1 at 2.90 and 2 at 3.05 Å), 2 Ge at 3.05 Å and 4 Sc at 3.13 Å", "Sc3": "2 N at 2.15 Å (180° apart), 2 Ge at 2.96 Å, 2 Sn at 3.04 Å and 8 Sc (4 at 3.04, 2 at 3.13 and 2 at 3.21 Å)", "Sn": "9 Sc (1 at 2.90, 4 at 3.04 and 4 at 3.05 Å)", "Ge": "9 Sc at 2.90 to 3.07 Å", "N": "6 Sc (4 at 2.15, 1 at 2.31 and 1 at 2.35 Å) [NSc₆ octahedron]"}, "lowest_mixture_of_other_formulas": [{"formula": "Sc5Sn3", "space_group": "P6_3/mcm", "share_of_atoms": 0.381, "formation_energy_eV_per_atom": -0.753, "structure_is_from": "the Materials Project"}, {"formula": "Sc4Ge3", "space_group": "I-43d", "share_of_atoms": 0.333, "formation_energy_eV_per_atom": -0.928, "structure_is_from": "OQMD"}, {"formula": "ScN", "space_group": "Fm-3m", "share_of_atoms": 0.286, "formation_energy_eV_per_atom": -2.18, "structure_is_from": "the Materials Project"}], "energy_above_that_mixture_meV_per_atom": 51}, "structure": {"cell": {"a": 6.085, "b": 14.637, "c": 6.089}, "sites": [["Sc", "4c", 0, 0.0869, 0.25], ["Sc", "4c", 0, 0.4051, 0.25], ["Sc", "8d", 0.25, 0.25, 0], ["Sn", "4c", 0, 0.6035, 0.25], ["Ge", "4c", 0, 0.8886, 0.25], ["N", "4c", 0, 0.2472, 0.25]], "relaxed_in": "r²SCAN", "before_relaxation": {"source": "a calculated one from the Alexandria database", "space_group": "Cmcm", "cell": {"a": 6.117, "b": 14.662, "c": 6.121}, "sites": [["Sc", "4c", 0, 0.0876, 0.25], ["Sc", "4c", 0, 0.4042, 0.25], ["Sc", "8d", 0.25, 0.25, 0], ["Sn", "4c", 0, 0.603, 0.25], ["Ge", "4c", 0, 0.8889, 0.25], ["N", "4c", 0, 0.2476, 0.25]]}}, "notes_on_the_results": {"notes": ["The formation energy is relative to hcp Sc (ferromagnetic in r²SCAN, unlike the real metal; the moments lower that metal by about 40 meV per Sc atom), grey Sn, diamond Ge and N₂ molecules.", "The magnetic order is undecided, since the lowest states are too close to rank with confidence. DFT often gives a metal weak moments that the real one lacks, so this one's may not be real."]}, "run_times": {"relaxation_and_ground_state": ["The learned potential PET-MAD, first guess at the structure, which DFT may not use (14 atoms): 14 s on 4 vCPUs (AMD EPYC).", "r²SCAN single point, 7 runs (14 atoms): from 10 s (120 k-points, light settings) to 29 s (36 k-points, spin-polarised) on 4 vCPUs, summing to 2.4 min.", "r²SCAN single point, 6 runs (14 atoms): from 11 s (320 k-points) to 29 s (120 k-points, spin-polarised, light settings) on 16 vCPUs, summing to 2.1 min.", "r²SCAN relaxation, 3 runs (14 atoms): from 11 s (144 k-points, 5 steps) to 28 s (320 k-points, 5 steps) on 16 vCPUs, summing to 63 s.", "r²SCAN single point with band energies (14 atoms, 320 k-points, bands at 166 k-points, spin-polarised): 34 s on 16 vCPUs (AMD EPYC).", "r²SCAN single point with density of states (14 atoms, 72 k-points, 576-point k-mesh for the density of states, spin-polarised): 20 s on 16 vCPUs (AMD EPYC).", "r²SCAN+SOC single point with density of states (14 atoms, 72 k-points, 576-point k-mesh for the density of states): 57 s on 16 vCPUs (AMD EPYC).", "Together these used 90 vCPU-minutes."]}}